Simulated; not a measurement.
{"formula": "MnF2", "space_group": "Pnma", "property": "band gap and magnetic moments under pressure", "method": {"name": "r²SCAN+U (U = 1.7 eV on Mn), from cells of slightly less and more volume with the shape and atoms relaxed, at 0 K", "program": "dft", "known_error": "In our tests of r²SCAN on nine mostly stiff crystals without moments, the gap's dE/d ln V was on average 1.0 eV from the measured one and its dE/dP 7 meV per GPa, though a soft crystal's error per GPa can be many times that, and those tests say nothing of a magnet's slopes."}, "notes": ["The remaining notes are on the crystal's structure and ground state.", "In our tests on five chlorides and bromides, the gap in r²SCAN with a U was up to 1.5 eV too narrow. We have tested no fluoride, whose gap may be several eV too narrow.", "r²SCAN+U can choose the wrong magnetic order, or give one to a crystal that really has none."], "caution": "The crystal's structure or ground state is in some doubt; see the notes after the results.", "values": {"gap_slope_with_pressure_meV_per_GPa": 55.8, "gap_slope_with_log_volume_eV": -4.44, "least_direct_gap_slope_with_log_volume_eV": -4.54, "log_moment_slope_with_log_volume": 0.07, "hydrostatic_bulk_modulus_GPa": 79.6}, "measured": ["Measured on MnF2 (rutile, P42/mnm): bulk modulus 89.81 GPa (298 K, adiabatic, Hill average from single-crystal elastic constants, ultrasonic pulse).", "Measured on MnF2 (P42/mnm): bulk modulus 88 GPa.", "Measured on MnF2 (rutile, P42/mnm): bulk modulus 89.1 GPa (293 K, isothermal, Hill average of single-crystal constants, pulse ultrasonic)."], "structure": {"cell": {"a": 5.573, "b": 3.464, "c": 6.693}, "sites": [["Mn", "4c", 0.2439, 0.25, 0.1008], ["F", "4c", 0.1376, 0.25, 0.415], ["F", "4c", 0.5077, 0.25, 0.6551]], "relaxed_in": "r²SCAN+U (U = 1.7 eV on Mn)", "starting_structure": "a calculated one from the Materials Cloud three-dimensional crystals database, as copied in the data set Massive Atomic Diversity"}, "ground_state": {"method": "r²SCAN+U", "program": "dft", "energy_above_hull_meV_per_atom": 57, "band_gap_eV": 4.33, "magnetic_order": "antiferromagnetic"}, "notes_on_the_results": {"notes": ["With 2% less and more volume (steps of 0.02 in ln V), and the shape and atoms relaxed, in the same magnetic order, the pressure changes by +1.78 and −1.40 GPa, which is a bulk modulus of 79.6 GPa. Each 1% of volume changes a by 0.00%, b by 0.46% and c by 0.54%.", "The r²SCAN+U gap changes by +90 meV when squeezed and by −87 meV when stretched, so dE/d ln V is −4.44 eV and dE/dP is 55.8 meV per GPa.", "The least direct gap changes by +93 meV when squeezed and by −89 meV when stretched, so its dE/d ln V is −4.54 eV and its dE/dP is 57.0 meV per GPa.", "The integral of the spin density's size, which is 1.64 μB per atom, changes by −0.14% when squeezed and by +0.13% when stretched, so d ln m/d ln V is 0.07.", "The remaining notes are on the crystal's structure and ground state.", "The crystal lies 57 meV per atom above another structure of this formula, a measured one (COD 9007535) in space group P4_2/mnm."]}, "run_times": {"this_property": ["r²SCAN+U relaxation in a fixed cell, 8 runs (12 atoms, 280 k-points, spin-polarised): from 9 s (1 step) to 22 s (4 steps) on 16 vCPUs (AMD EPYC), summing to 2.4 min.", "r²SCAN+U single point with band energies, 3 runs (12 atoms, 280 k-points, bands at 68 k-points, spin-polarised): 11 to 13 s each on 16 vCPUs (AMD EPYC), summing to 37 s.", "Together these used 47 vCPU-minutes."]}}